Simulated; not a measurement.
{"material": "amorphous B₁O₀.₃₃N₀.₇₈ on GaN", "family": "amorphous insulators on GaN and silicon carbide", "design": {"channel": "GaN", "host": "B", "guest": null, "share": 0.1, "nitrogen": 0.7}, "what": "one cell of amorphous B₁O₀.₃₃N₀.₇₈", "formula": "B71N55O24", "method": "Quenched from the melt with the learned potential PET-MAD, which also gave the vibrations, and relaxed with its cell in r²SCAN (our DFT code). The gap with vibrations is from one snapshot, so its difference from the gap at rest is noisy. A gap is at Γ. It passes over one filled level for every 20 anions, and up to as many empty ones that are spread over fewer than ten atoms. The optical permittivity is from r²SCAN in VASP.", "check_against_measurements": {"summary": "Barriers for holes were compared with 18 photoemission values from three groups, mostly of simple oxides on GaN. A change of insulator within one group's values was 0.63 eV off, against 1.03 eV for predicting no change, but among the metal oxides alone it was hardly better than predicting no change. Barriers for electrons failed the same check (1.6 eV off, no better than no change), and oxynitrides, the interface's own dipole and the other properties are unchecked.", "properties": {"barrier for holes": {"bar": "missed, with an error in a change of 0.63 eV, where 0.5 was allowed and predicting no change gives 1.03", "least_change_taken_as_resolved": "0.65 eV"}}, "failed": {"barrier for electrons": "an error in a change of 1.63 eV, against a bar of 0.50 and 1.60 for predicting no change"}}, "known_limit": "Against 12 measured cases on GaN and SiC, ten of this method's conduction edges were within about 0.8 eV, as often high as low. MgO's was about 3 eV too low, and that of an oxide of Al and Ti 1.5 eV too high. So a change in the barrier for electrons between insulators was no better than predicting none.", "caveats": ["By our own rule, a cell is partly crystallised if its cations' strongest Bragg peak is over half a perfect crystal's. Glassy ones have 0.15 to 0.4 of it, and some lie between.", "The hybrid's gaps of these glasses can miss those of real films by about 2 eV either way. Silica's is 9.9 eV against a measured 8.9 (Afanas'ev and Stesmans, 2000), and MgO's barriers on GaN are 2.3 eV for holes and 0.1 for electrons, against a measured 1.2 and 2.8 (Supardan and colleagues, 2019)."], "quench_ps": 14.4, "partly_crystallised": false, "density_g_cm3": 1.727, "optical_permittivity_zz": 2.88, "gap_ev": {"r2scan": 3.665, "hse06": 4.524, "dielectric_dependent_pbe0": 6.152, "dielectric_dependent_pbe0_with_vibrations": 6.246}, "cations": {"B": {"anions_around": 2.915, "median_bond_angstrom": 1.436}}, "largest_force_left_ev_angstrom": 0.046, "structure_from_learned_potential": {"lattice_angstrom": [[12.231, 0.0, 0.0], [0.0, 12.231, 0.0], [0.0, 0.0, 12.231]], "sites_fractional": [["N", 0.0167, 0.0148, 0.2787], ["N", 0.6122, 0.5355, 0.5634], ["B", 0.9698, 0.2454, 0.1318], ["O", 0.9888, 0.3032, 0.2312], ["B", 0.3938, 0.9358, 0.9916], ["N", 0.8504, 0.6707, 0.667], ["N", 0.8368, 0.1157, 0.3341], ["N", 0.5397, 0.0862, 0.5294], ["N", 0.516, 0.7303, 0.3325], ["N", 0.7314, 0.0056, 0.0662], ["B", 0.2801, 0.721, 0.4651], ["B", 0.0392, 0.8241, 0.7091], ["O", 0.1807, 0.2852, 0.8344], ["B", 0.4154, 0.8002, 0.321], ["N", 0.8161, 0.7428, 0.9306], ["B", 0.1246, 0.3791, 0.8505], ["B", 0.943, 0.4731, 0.8386], ["B", 0.4859, 0.4683, 0.2826], ["B", 0.0295, 0.1179, 0.724], ["N", 0.9845, 0.7485, 0.993], ["B", 0.0644, 0.5863, 0.2186], ["B", 0.8312, 0.0441, 0.4288], ["B", 0.9109, 0.6731, 0.9324], ["B", 0.9301, 0.5708, 0.3743], ["O", 0.6193, 0.7462, 0.9361], ["N", 0.4186, 0.8808, 0.2352], ["B", 0.6372, 0.0998, 0.4636], ["B", 0.5188, 0.9237, 0.1955], ["B", 0.134, 0.1544, 0.0372], ["B", 0.1113, 0.6908, 0.6146], ["N", 0.1474, 0.0719, 0.1242], ["N", 0.5645, 0.5417, 0.2233], ["N", 0.7074, 0.259, 0.9572], ["N", 0.2709, 0.4902, 0.6283], ["B", 0.872, 0.396, 0.6533], ["B", 0.6781, 0.2259, 0.8611], ["B", 0.6188, 0.5477, 0.8084], ["O", 0.0347, 0.617, 0.5801], ["O", 0.7305, 0.4343, 0.4371], ["B", 0.5617, 0.5177, 0.1159], ["B", 0.6534, 0.2591, 0.6767], ["B", 0.0398, 0.7473, 0.3276], ["B", 0.1501, 0.2107, 0.5671], ["N", 0.2263, 0.1092, 0.9654], ["N", 0.7159, 0.6046, 0.8207], ["N", 0.3183, 0.9587, 0.0781], ["O", 0.1883, 0.3183, 0.5713], ["N", 0.0036, 0.6348, 0.3116], ["B", 0.6429, 0.9777, 0.1301], ["B", 0.9933, 0.3183, 0.9796], ["N", 0.9188, 0.5831, 0.8625], ["B", 0.4455, 0.1548, 0.5146], ["O", 0.1461, 0.7672, 0.3199], ["B", 0.8127, 0.9857, 0.0052], ["B", 0.2438, 0.5114, 0.7368], ["O", 0.5364, 0.0216, 0.1364], ["B", 0.7985, 0.2892, 0.0059], ["B", 0.5407, 0.0181, 0.6253], ["B", 0.5777, 0.7075, 0.4277], ["N", 0.9603, 0.0674, 0.785], ["N", 0.6523, 0.3354, 0.594], ["N", 0.8579, 0.3395, 0.5623], ["N", 0.4986, 0.3625, 0.3263], ["N", 0.0601, 0.2431, 0.0393], ["B", 0.4611, 0.9727, 0.8065], ["N", 0.505, 0.575, 0.8459], ["O", 0.71, 0.7965, 0.7453], ["B", 0.985, 0.9399, 0.3661], ["O", 0.9679, 0.8283, 0.3529], ["O", 0.78, 0.3069, 0.2955], ["B", 0.2372, 0.0379, 0.0577], ["B", 0.9223, 0.9052, 0.5522], ["O", 0.3559, 0.5059, 0.9667], ["B", 0.4072, 0.332, 0.4022], ["B", 0.8956, 0.8227, 0.961], ["B", 0.5394, 0.6274, 0.5871], ["B", 0.2829, 0.5244, 0.8889], ["B", 0.2596, 0.3975, 0.5492], ["N", 0.6446, 0.1882, 0.3797], ["N", 0.4537, 0.0289, 0.7038], ["N", 0.1883, 0.7479, 0.5413], ["N", 0.292, 0.1363, 0.7725], ["B", 0.0556, 0.706, 0.066], ["N", 0.319, 0.7999, 0.3881], ["B", 0.7513, 0.3616, 0.5317], ["B", 0.1536, 0.0366, 0.4624], ["N", 0.9053, 0.4606, 0.329], ["N", 0.8935, 0.319, 0.0469], ["O", 0.3654, 0.1649, 0.5918], ["N", 0.3316, 0.4068, 0.4526], ["B", 0.3011, 0.0857, 0.8794], ["B", 0.7274, 0.9501, 0.5762], ["N", 0.6499, 0.1942, 0.7599], ["B", 0.545, 0.254, 0.3659], ["B", 0.7958, 0.7767, 0.6681], ["N", 0.6309, 0.9457, 0.6436], ["N", 0.3857, 0.9998, 0.8925], ["O", 0.4679, 0.8494, 0.9973], ["O", 0.6136, 0.451, 0.7458], ["N", 0.3273, 0.6103, 0.4759], ["N", 0.5496, 0.4834, 0.018], ["N", 0.156, 0.9255, 0.447], ["O", 0.1029, 0.7319, 0.7207], ["B", 0.9501, 0.9669, 0.8379], ["B", 0.3166, 0.9264, 0.1912], ["N", 0.1907, 0.477, 0.8338], ["N", 0.8173, 0.873, 0.5983], ["B", 0.3687, 0.1087, 0.6889], ["N", 0.5464, 0.8901, 0.8197], ["O", 0.9249, 0.1423, 0.1555], ["N", 0.4391, 0.6119, 0.6509], ["B", 0.9295, 0.0954, 0.2556], ["B", 0.6296, 0.8768, 0.7374], ["O", 0.0694, 0.474, 0.2131], ["N", 0.445, 0.2233, 0.4229], ["B", 0.8319, 0.5867, 0.7671], ["B", 0.9214, 0.6328, 0.5739], ["N", 0.6549, 0.6239, 0.3879], ["B", 0.8111, 0.3993, 0.3453], ["B", 0.3463, 0.575, 0.5858], ["B", 0.7542, 0.2014, 0.3307], ["N", 0.8942, 0.9423, 0.9417], ["B", 0.9902, 0.4095, 0.2556], ["O", 0.3917, 0.5267, 0.307], ["B", 0.4285, 0.5974, 0.765], ["B", 0.1238, 0.0094, 0.2199], ["N", 0.0264, 0.8643, 0.5972], ["B", 0.6695, 0.5351, 0.4591], ["B", 0.5462, 0.8273, 0.9198], ["B", 0.4704, 0.523, 0.9468], ["O", 0.9944, 0.8701, 0.7983], ["N", 0.0139, 0.387, 0.8858], ["N", 0.1112, 0.6477, 0.1329], ["N", 0.7314, 0.0339, 0.4913], ["O", 0.627, 0.8861, 0.2], ["O", 0.3154, 0.5937, 0.7956], ["B", 0.7127, 0.7098, 0.8831], ["N", 0.1521, 0.1402, 0.4796], ["N", 0.2184, 0.9405, 0.2542], ["B", 0.3439, 0.5171, 0.4071], ["O", 0.5517, 0.7247, 0.535], ["B", 0.6195, 0.4439, 0.6372], ["B", 0.1951, 0.2031, 0.7623], ["O", 0.8795, 0.603, 0.4737], ["N", 0.1104, 0.1793, 0.6784], ["B", 0.1263, 0.8493, 0.531], ["B", 0.2131, 0.8627, 0.3481], ["N", 0.8737, 0.4614, 0.7403], ["N", 0.9231, 0.9798, 0.4605], ["B", 0.5782, 0.6357, 0.2947]]}, "structure_after_r2scan": {"lattice_angstrom": [[12.044, 0.187, 0.333], [0.187, 11.884, -0.047], [0.333, -0.047, 12.924]], "sites_fractional": [["N", 0.0157, 0.0168, 0.2821], ["N", 0.6212, 0.541, 0.5694], ["B", 0.9554, 0.2368, 0.1221], ["O", 0.9702, 0.3095, 0.2071], ["B", 0.3863, 0.9131, 0.9846], ["N", 0.8632, 0.6632, 0.659], ["N", 0.8303, 0.1121, 0.338], ["N", 0.5317, 0.0813, 0.5412], ["N", 0.5273, 0.7347, 0.333], ["N", 0.7325, 0.0132, 0.0584], ["B", 0.2975, 0.7382, 0.4699], ["B", 0.0407, 0.8337, 0.6987], ["O", 0.1962, 0.2821, 0.8416], ["B", 0.4242, 0.8026, 0.3153], ["N", 0.8371, 0.7396, 0.9162], ["B", 0.1326, 0.3776, 0.8565], ["B", 0.9516, 0.4608, 0.8272], ["B", 0.4813, 0.4672, 0.2964], ["B", 0.0191, 0.1328, 0.7329], ["N", 0.0096, 0.7429, 0.9649], ["B", 0.0499, 0.5991, 0.2102], ["B", 0.8292, 0.0448, 0.4319], ["B", 0.9362, 0.6685, 0.9072], ["B", 0.9352, 0.5657, 0.3746], ["O", 0.6395, 0.7488, 0.9349], ["N", 0.4208, 0.8677, 0.2214], ["B", 0.6302, 0.0962, 0.4745], ["B", 0.5192, 0.9135, 0.1774], ["B", 0.1203, 0.1349, 0.0344], ["B", 0.1228, 0.6991, 0.6032], ["N", 0.1385, 0.0598, 0.1229], ["N", 0.5635, 0.5339, 0.232], ["N", 0.6891, 0.2599, 0.9438], ["N", 0.2706, 0.5125, 0.6399], ["B", 0.8828, 0.38, 0.6511], ["B", 0.6643, 0.2244, 0.8533], ["B", 0.6271, 0.5524, 0.8065], ["O", 0.0523, 0.6245, 0.5616], ["O", 0.7376, 0.4269, 0.4469], ["B", 0.5503, 0.5357, 0.1275], ["B", 0.6508, 0.2571, 0.6773], ["B", 0.0498, 0.745, 0.3366], ["B", 0.1449, 0.2272, 0.5858], ["N", 0.2069, 0.0794, 0.9622], ["N", 0.73, 0.6009, 0.8179], ["N", 0.3125, 0.9376, 0.0732], ["O", 0.1831, 0.3374, 0.5933], ["N", 0.0107, 0.6318, 0.3153], ["B", 0.6413, 0.9763, 0.1154], ["B", 0.9837, 0.3039, 0.9705], ["N", 0.9395, 0.5775, 0.8386], ["B", 0.4342, 0.1522, 0.5325], ["O", 0.1578, 0.7629, 0.3344], ["B", 0.819, 0.9898, 0.0015], ["B", 0.246, 0.5256, 0.7463], ["O", 0.5291, 0.0131, 0.1186], ["B", 0.7808, 0.2847, 0.9901], ["B", 0.5346, 0.0074, 0.6295], ["B", 0.5769, 0.7063, 0.4272], ["N", 0.946, 0.0827, 0.7912], ["N", 0.6567, 0.3341, 0.5986], ["N", 0.8665, 0.3301, 0.5621], ["N", 0.4897, 0.3604, 0.3436], ["N", 0.0469, 0.2286, 0.0325], ["B", 0.4527, 0.951, 0.803], ["N", 0.5104, 0.5859, 0.8466], ["O", 0.7232, 0.7947, 0.7405], ["B", 0.9878, 0.9444, 0.3695], ["O", 0.9741, 0.8297, 0.3592], ["O", 0.7683, 0.3062, 0.3014], ["B", 0.2263, 0.0163, 0.0545], ["B", 0.9278, 0.9136, 0.5507], ["O", 0.3545, 0.5206, 0.9638], ["B", 0.3973, 0.3363, 0.4222], ["B", 0.9129, 0.8209, 0.9468], ["B", 0.5444, 0.6369, 0.5899], ["B", 0.2851, 0.5323, 0.889], ["B", 0.2545, 0.417, 0.566], ["N", 0.6361, 0.1844, 0.3935], ["N", 0.4434, 0.0086, 0.7057], ["N", 0.2017, 0.7661, 0.5413], ["N", 0.2722, 0.1079, 0.777], ["B", 0.0584, 0.712, 0.0536], ["N", 0.3302, 0.8113, 0.3871], ["B", 0.7593, 0.3533, 0.536], ["B", 0.1508, 0.0546, 0.4671], ["N", 0.8997, 0.4611, 0.3235], ["N", 0.8758, 0.3084, 0.0298], ["O", 0.3506, 0.1555, 0.6086], ["N", 0.3243, 0.4202, 0.4702], ["B", 0.282, 0.0558, 0.8769], ["B", 0.7286, 0.9458, 0.5765], ["N", 0.6371, 0.1942, 0.7578], ["B", 0.5351, 0.2516, 0.3849], ["B", 0.8075, 0.7731, 0.6627], ["N", 0.6306, 0.9374, 0.6439], ["N", 0.3715, 0.9712, 0.8873], ["O", 0.4692, 0.8309, 0.988], ["O", 0.6189, 0.4571, 0.7428], ["N", 0.3478, 0.626, 0.4925], ["N", 0.5383, 0.5311, 0.0303], ["N", 0.161, 0.9412, 0.4433], ["O", 0.1027, 0.7351, 0.7052], ["B", 0.9482, 0.9752, 0.8348], ["B", 0.3156, 0.9132, 0.1833], ["N", 0.1955, 0.4812, 0.8387], ["N", 0.8243, 0.8706, 0.5933], ["B", 0.354, 0.0884, 0.6955], ["N", 0.5477, 0.8754, 0.8151], ["O", 0.9135, 0.1354, 0.1603], ["N", 0.4458, 0.6252, 0.6606], ["B", 0.9233, 0.0935, 0.2575], ["B", 0.6344, 0.8691, 0.7341], ["O", 0.0378, 0.4893, 0.179], ["N", 0.4345, 0.2254, 0.447], ["B", 0.8463, 0.5798, 0.7567], ["B", 0.9363, 0.6278, 0.5661], ["N", 0.6518, 0.6115, 0.3918], ["B", 0.8079, 0.396, 0.3488], ["B", 0.3526, 0.5938, 0.5992], ["B", 0.7449, 0.1992, 0.3389], ["N", 0.9049, 0.9442, 0.9385], ["B", 0.9711, 0.4179, 0.2324], ["O", 0.3888, 0.5345, 0.325], ["B", 0.4347, 0.6083, 0.7696], ["B", 0.1218, 0.0043, 0.2202], ["N", 0.0328, 0.8821, 0.5957], ["B", 0.6729, 0.53, 0.466], ["B", 0.5531, 0.8167, 0.9127], ["B", 0.4696, 0.5491, 0.95], ["O", 0.9927, 0.8782, 0.7866], ["N", 0.0164, 0.376, 0.8834], ["N", 0.0953, 0.6758, 0.1382], ["N", 0.7289, 0.0322, 0.4969], ["O", 0.6317, 0.8821, 0.1821], ["O", 0.3178, 0.6058, 0.8016], ["B", 0.732, 0.7045, 0.8822], ["N", 0.1421, 0.1573, 0.5002], ["N", 0.2198, 0.9365, 0.2517], ["B", 0.3484, 0.5301, 0.4259], ["O", 0.5495, 0.7303, 0.5291], ["B", 0.6266, 0.4483, 0.6402], ["B", 0.1904, 0.1974, 0.7722], ["O", 0.8914, 0.5927, 0.4757], ["N", 0.1048, 0.1942, 0.6931], ["B", 0.1346, 0.8678, 0.529], ["B", 0.2194, 0.8672, 0.3493], ["N", 0.8842, 0.4458, 0.7356], ["N", 0.9269, 0.9876, 0.4622], ["B", 0.5842, 0.6292, 0.3008]]}, "run_times": ["r²SCAN and HSE06 on the channel's crystal in our DFT code (4 atoms): 11 s on 16 vCPUs (Intel Xeon).", "melt, quench and vibrations of the glass with PET-MAD, 6 runs (150 atoms): 3,141 to 7,347 s each on 4 vCPUs (AMD EPYC).", "r²SCAN relaxation of the glass in our DFT code, 6 runs (150 atoms): 185 to 853 s each on 16 vCPUs (AMD EPYC, Intel Xeon).", "levels of the glass in our DFT code, once with HSE06 and twice with dielectric-dependent PBE0, 6 runs (150 atoms): 237 to 1,122 s each on 16 vCPUs (AMD EPYC, Intel Xeon).", "melt and quench of the insulator on the channel with PET-MAD, 10 runs (333 atoms): 747 to 1,973 s each on 16 vCPUs (AMD EPYC, Intel Xeon).", "r²SCAN relaxation of the stack in our DFT code, 10 runs (423 atoms): 616 to 1,355 s each on 16 vCPUs (Intel Xeon)."]}